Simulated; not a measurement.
{"formula": "FeRh4Ir4", "space_group": "I4/mmm", "property": "magnetic moments under pressure", "method": {"name": "r²SCAN, from cells of slightly less and more volume with the shape and atoms relaxed, at 0 K", "program": "dft", "known_error": "In our tests of r²SCAN on three strongly magnetic metals, the net moment's fall with pressure was within 12% of the measured one in two of them, but three times too small in YFe₂, and in 29 crystals whose d ln m/d ln V was 1 or more, another meta-GGA found no magnetic order in half, and typically differed by a factor of two in the rest."}, "notes": ["The values leave out spin–orbit coupling.", "The remaining notes are on the crystal's structure and ground state.", "r²SCAN puts the magnetic metals Cr, Fe and Co too low in energy beside many of their compounds, so one that has been made can seem unstable, most of all where that element is among its competing phases.", "r²SCAN can give a metal moments that are too large, or that the real one lacks, and can choose the wrong order."], "values": {"log_moment_slope_with_log_volume": 1.15, "hydrostatic_bulk_modulus_GPa": 302}, "structure": {"cell": {"a": 8.077, "c": 3.799}, "sites": [["Fe", "2a", 0, 0, 0], ["Rh", "8i", 0.3298, 0, 0], ["Ir", "8h", 0.3347, 0.3347, 0]], "relaxed_in": "r²SCAN", "starting_structure": "a calculated one from the Alexandria database"}, "ground_state": {"method": "r²SCAN", "program": "dft", "energy_above_hull_meV_per_atom": 23, "magnetic_order": "ferromagnetic"}, "notes_on_the_results": {"notes": ["With 2% less and more volume (steps of 0.02 in ln V), and the shape and atoms relaxed, in the same magnetic order, the pressure changes by +6.34 and −5.73 GPa, which is a bulk modulus of 302 GPa. Each 1% of volume changes a by 0.33% and c by 0.35%.", "The integral of the spin density's size, which is 0.48 μB per atom, changes by −2.34% when squeezed and by +2.27% when stretched, so d ln m/d ln V is 1.15. The net moment changes by −0.025 and +0.019 μB per formula unit."]}, "run_times": {"this_property": ["r²SCAN relaxation in a fixed cell, 5 runs (9 atoms, 648 k-points, spin-polarised): from 7 s (1 step) to 31 s (3 steps) on 16 vCPUs, summing to 98 s."]}}